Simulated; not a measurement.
{"formula": "Zr2Pd4Pt", "space_group": "C2/m", "property": "optical response and colour of a metal", "method": {"name": "r²SCAN", "program": "dft", "known_error": "In our tests on 21 metals, its reflectance near 633 nm missed the measured one by 4 percentage points in the median, but by 19 to 28 in copper, TiN and AuAl₂, and in an earlier test by 38 in VN."}, "notes": ["The spectrum is that of independent particles, without local fields or spin–orbit coupling. The free electrons' damping isn't calculated, but taken as 0.1 eV. The transitions between bands are smeared by 0.1 eV, and their lifetimes, which would smooth peaks and dips, are left out.", "A reflectance is a flat surface's at normal incidence, and the colour is that of its mirror reflection in daylight. They and ε are means over polarisations. The film is free-standing and has that mean ε, and the sunlight is AM1.5G. The sphere is far smaller than the wavelength, and a value for a range is a mean over photon energy. The dip is the lowest clear local minimum from 390 to 750 nm, and its place is only rough.", "The lowest plasmon is taken as the first energy at which ε₁ rises through zero with an ε₂ under 2, or under 5 if that zero is sharp. The strongest peak of energy loss can lie far higher. Over 8 eV ε₁ often grazes zero, so the plasmon can be many eV wide, and another zero could have counted. Its energy hasn't been tested against measurement."], "structure": {"cell": {"a": 9.207, "b": 3.902, "c": 6.487, "beta": 96.42}, "sites": [["Zr", "4i", 0.4218, 0, 0.2686], ["Pd", "4i", 0.1373, 0, 0.4235], ["Pd", "4i", 0.2861, 0, 0.8583], ["Pt", "2a", 0, 0, 0]], "relaxed_in": "r²SCAN", "starting_structure": "a calculated one from the Alexandria database"}, "values": {"unscreened_plasma_energy_of_free_electrons_eV": 3.68, "least_unscreened_plasma_energy_over_polarisations_eV": 3.29, "polarisation_of_plasmon_and_onset": "in the direction in which the crystal conducts best", "lowest_plasmon_eV": 10.04, "interband_onset_eV": null, "reflectance_percent": {"450 nm": 49, "550 nm": 47, "633 nm": 47, "650 nm": 48}, "permittivity_at_633_nm": {"ε1": 7.8, "ε2": 18}, "dip_in_reflectance": {"wavelength_nm": 580, "reflectance_percent": 46}, "interband_ε2": {"0.5 eV": 46, "0.75 eV": 39, "1 eV": 25, "1.25 eV": 20, "1.5 eV": 20, "2 eV": 17, "3 eV": 20, "5 eV": 11}, "colour_CIELAB": {"L*": 74, "a*": 0, "b*": -2, "C*": 2}, "sunlight_absorbed_by_an_opaque_piece_percent": 48, "daylight_through_a_10_nm_film_percent": 24, "width_of_hyperbolic_range_eV": 0.0, "absorption_of_a_small_sphere_in_water_um2_per_um3": {"400 to 700 nm": 10, "700 to 1350 nm": 5.5}, "mean_interband_ε2_from_800_to_2500_nm": 29}, "ground_state": {"method": "r²SCAN", "program": "dft", "energy_above_hull_meV_per_atom": 86, "magnetic_order": "none"}, "notes_on_the_results": {"notes": ["The free electrons' plasma energy is 3.68 eV (3.9 at 42° from a, 3.8 along b and 3.3 at 36° from c). The plasmon is given for light polarised in the direction in which the crystal conducts best. That polarisation's ε₁ first rises through zero at 1.15 eV, but with an ε₂ of 25 that is too damped to count as a plasmon. The lowest zero that is sharp, or has little loss, is the plasmon at 10.04 eV.", "For light polarised in the direction in which the crystal conducts best, the ε₂ of the transitions between bands is already over 1 at 0.3 eV, the lowest energy that is looked at, so no onset is given. A clear window, in which it stays under 1 just above the plasmon, is looked for only where the plasmon lies under 5 eV.", "At 633 nm, depending on the polarisation, the reflectance runs from 45 to 49%, a contrast of 4 points.", "The absorption of a small sphere of it in water has no strong, clear peak between 0.5 and 5 eV, but rises to 49 μm² per μm³ by 5 eV. The sphere's plasmon needs ε₁ near −3.5 and a small ε₂.", "From 3.54 eV to 4.21 eV, ε₁ is negative for one polarisation and positive for another, and that is the widest of several such stretches. But to count as hyperbolic it has to be larger in size than ε₂ in both, and no such range is 0.05 eV wide. Within that stretch it comes nearest at 3.80 eV, where ε is −4.4 + 17i at 11° from c and 4.6 + 18i at 17° from a."]}, "run_times": {"this_property": ["r²SCAN single point with independent-particle optics (7 atoms, 576 k-points, 129 bands, k·p interpolation between the k-points): 2.8 min on 4 vCPUs (AMD EPYC)."]}}